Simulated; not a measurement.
{"reaction": "[TiI4]2 → 2 TiI4", "what": "Splitting the dimer of titanium tetraiodide, in the gas", "about": "Each species is calculated as one uncharged molecule in vacuum, in its lowest form found, whatever its form in a real solid, liquid or vapour. Molecules are chosen to fill series, and some have never been made.", "series": ["Splitting the dimer of MI4, in the gas", "Splitting the dimer of TiZ4, in the gas"], "method": {"program": "The DFT code, in Gaussian basis sets, with all electrons and scalar relativity (X2C).", "structures": "Shapes, conformers and spins were searched with the learned potential OrbMol-v2. The lowest few of each spin were then relaxed in PBE0-D3(BJ), which also gave the harmonic vibrations. That used x2c-TZVPPall on C and H, and the energies' basis on other atoms.", "energies": "Single points on those structures, each with a search for lower electronic states, in x2c-TZVPPall (quadruple zeta from K on) with added diffuse functions, and with no counterpoise correction. Open shells are unrestricted, and so is a singlet where that lowers it. Each species has the spin that is lowest in ωB97M-V, which is the main method. ωB97M(2) is a double hybrid.", "CCSD(T)": "On restricted Hartree–Fock orbitals, in x2c-TZVPPall, plus MP2's change on going to x2c-QZVPPall with added diffuse functions. Hf to Hg instead have cc-pwCVTZ-PP and cc-pwCVQZ-PP, with core potentials. The valence is correlated, with any shells just under it, and the rest is frozen. It isn't extrapolated to a complete basis.", "thermal_terms": "An ideal gas at 1 bar, of rigid rotors with PBE0-D3(BJ)'s unscaled harmonic vibrations. The entropy of modes under about 100 cm⁻¹ is damped by Grimme's formula. Only one conformer counts, so entropies and free energies of floppy molecules are rough. All the methods share these terms, and the spin–orbit shift.", "charges_and_bond_orders": "Intrinsic charges and spin populations come from the DFT code's own form of intrinsic atomic orbitals, and bond orders are Wiberg–Mayer indices in similar orbitals.", "spin_orbit_coupling": "Its shift is that of self-consistent two-component PBE0, in a triple-zeta basis with spin–orbit core potentials on heavy atoms. A light degenerate radical has its first-order lowering instead, and a free F, Cl or Br atom has its hydride's shift plus that lowering (an atom's from the DFT code's built-in PBE atom)."}, "check_against_measurements": "This reaction counts as unchecked, as the check had too few cases like it. On 20 measured enthalpies of splitting dimers (halides of Li, Na, K, Al, Ga, In, Sn and Fe, and Al2Me6), ωB97M-V is off by a mean of 5 kJ/mol (3.1%), and passes the marks that were set beforehand.", "check_of_the_search": "Of 139 random reactions that were searched again, with 2.5 times the effort and other random starts, 0 of 263 species and 2 of 32 saddles came out over 4 kJ/mol lower. The largest fall in a barrier was 41 kJ/mol (13%). The reaction enthalpies moved by a mean of 0.1 kJ/mol (0.04%). That leaves out 1 whose repeat hadn't ended.", "products_less_reactants": {"enthalpy_at_298_K_kJ_per_mol": {"ωB97M-V": 20.8, "PBE0-D3(BJ)": 25.8, "r²SCAN-D4": 11.9, "ωB97M(2)": 21.9, "CCSD(T)": 24.2}, "agreement": "The 5 values agree on its sign. They span 14 kJ/mol, or 67% of ωB97M-V's.", "its_parts_kJ_per_mol": {"ωB97M-V electronic energy": 25.5, "spin–orbit shift": 0.3, "PBE0-D3(BJ) zero-point energy": -0.7, "heating to 298 K": -4.3}, "PBE0-D3(BJ)_entropy_at_298_K_J_per_mol_K": 166, "ωB97M-V_Gibbs_energy_at_1_bar_kJ_per_mol": {"298 K": -29, "500 K": -68, "700 K": -107}, "D3(BJ)_dispersion's_part_of_PBE0's_value_kJ_per_mol": 32.3}, "ceilings_on_the_rate": {"method": "A rough ceiling, as no path was searched: the equilibrium constant, times the rate at which the two products would rejoin if every collision of hard spheres 5 Å across did so, and at most kT/h. A barrier to rejoining, a change of spin or the need to line up makes the real rate lower, perhaps by powers of ten. It's the forward rate alone, in the high-pressure limit, so a small molecule at a reactor's pressure can be far slower, and a surface far faster. The rates aren't checked against measurements, and an error of 10 kJ/mol changes one 8-fold at 300 °C. The methods share their entropies, whose error can be tenfold too, and isn't in the spread.", "200 °C": "In every method it's at the cap that kT/h sets, 10^13.0 per s, so the energies don't limit it.", "300 °C": "In every method it's at the cap that kT/h sets, 10^13.1 per s, so the energies don't limit it.", "400 °C": "In every method it's at the cap that kT/h sets, 10^13.1 per s, so the energies don't limit it."}, "species": [{"species": "[TiI4]2", "name": "titanium tetraiodide dimer", "formula": "I8Ti2", "spin": "singlet", "starts_relaxed": {"by the learned potential": 56, "by DFT, until clearly higher": 6}, "in_PBE0-D3(BJ)": {"bonds_to_the_centre": [{"ligand": "I", "count": 8, "distances_Å": {"Ti–I": 2.526}, "bond_order": 1.17, "relaxed_force_constant_N_per_m": 176, "ligand's_intrinsic_charge_e": -0.21}], "angles_degrees": {"I–Ti–I": [109, 110]}, "distance_between_the_centres_Å": 5.356, "bond_order_between_the_centres": 0.0, "centre's_charge_e": {"intrinsic": 0.84, "Bader": 1.71}, "dipole_moment_D": 0.0, "highest_filled_level_eV": -7.63, "orbital_gap_eV": 3.99, "zero_point_energy_kJ_per_mol": 18.2, "entropy_at_298_K_J_per_mol_K": 655, "strongest_harmonic_infrared_bands_[cm⁻¹,km/mol]": [[336, 368]], "atoms_Å": "Ti 0.000 0.000 0.000; I 1.385 -0.569 -2.034; I 1.074 -1.021 2.046; I -2.320 -0.958 -0.283; I -0.137 2.510 0.267; Ti 0.291 -5.318 -0.567; I -1.094 -4.748 1.468; I -0.784 -4.297 -2.613; I 2.611 -4.359 -0.284; I 0.428 -7.828 -0.834"}}, {"species": "TiI4", "name": "titanium tetraiodide", "formula": "I4Ti", "spin": "singlet", "starts_relaxed": {"by the learned potential": 16, "by DFT, until clearly higher": 3}, "in_PBE0-D3(BJ)": {"bonds_to_the_centre": [{"ligand": "I", "count": 4, "distances_Å": {"Ti–I": 2.528}, "bond_order": 1.17, "relaxed_force_constant_N_per_m": 177, "ligand's_intrinsic_charge_e": -0.21}], "angles_degrees": {"I–Ti–I": [109, 110]}, "centre's_charge_e": {"intrinsic": 0.85, "Bader": 1.71}, "dipole_moment_D": 0.0, "highest_filled_level_eV": -7.77, "orbital_gap_eV": 4.16, "zero_point_energy_kJ_per_mol": 8.7, "entropy_at_298_K_J_per_mol_K": 411, "strongest_harmonic_infrared_bands_[cm⁻¹,km/mol]": [[335, 206]], "atoms_Å": "Ti 0.000 0.000 0.000; I 0.604 -2.451 0.136; I 0.105 0.761 -2.408; I 1.634 1.349 1.380; I -2.341 0.344 0.891"}}], "notes_on_the_results": {"remarks": ["The lowest dimer found is a loose pair, with no bonded bridge."]}, "run_times": ["search over shapes, conformers and spins, with the learned potential OrbMol-v2, 2 runs (5 to 10 atoms): 16 to 99 s each on 4 vCPUs (AMD EPYC).", "PBE0-D3(BJ) relaxations and vibrations, in the DFT code (10 atoms): 5,771 s on 16 vCPUs (AMD EPYC).", "single points in four functionals, with PBE0's charges and bond orders, in the DFT code (10 atoms): 403 s on 16 vCPUs (AMD EPYC).", "PBE0-D3(BJ) relaxations and vibrations, in the DFT code (5 atoms): 496 s on 8 vCPUs (AMD EPYC).", "single points in four functionals, with PBE0's charges and bond orders, in the DFT code (5 atoms): 117 s on 8 vCPUs (AMD EPYC).", "PBE0 single points without and with spin–orbit coupling, in the DFT code (10 atoms): 51 s on 16 vCPUs (Intel Xeon).", "CCSD(T) in a triple-zeta basis, and MP2 in a quadruple-zeta one, in the DFT code (10 atoms): 49 s on one H200.", "PBE0 single points without and with spin–orbit coupling, in the DFT code (5 atoms): 18 s on 4 vCPUs (AMD EPYC).", "CCSD(T) in a triple-zeta basis, and MP2 in a quadruple-zeta one, in the DFT code (5 atoms): 76 s on 16 vCPUs (AMD EPYC)."]}